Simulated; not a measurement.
{"formula": "Ba4Cr2WMoO12", "space_group": "R-3m", "property": "magnetic ground state among collinear orders", "method": {"name": "r²SCAN+U (U = 1 eV on Cr, 3 eV on W and 2.7 eV on Mo)", "program": "dft", "known_error": "On oxides and halides with a U in our tests, it told rightly whether a magnet has a net moment or is an antiferromagnet in 158 of 184, missed measured ordered moments by 0.3 μB on average, and gave an order to 10 of 11 that really have none. Its competing phases and elements may have used one too. Put on one zero, their energies agreed within 0.13 meV per atom in nine of ten, but about one magnetic run in fifty ended in another state."}, "notes": ["The moments are spins alone, and a site's is that within a sphere whose radius is about 0.4 of its atom's shortest bond. That holds only a third to three quarters of a 4d or 5d ion's spin.", "The values with spin–orbit coupling rest on a further run, with no atom moved and the spins started along c. All the others leave it out.", "The gap in r²SCAN+U may be too narrow, but a U on Mo or W can also open a gap in a crystal that is really a metal."], "caution": "Some of these results are doubtful; see the notes after them.", "structure": {"cell": {"a": 5.67, "c": 28.014}, "sites": [["Ba", "6c", 0, 0, 0.1271], ["Ba", "6c", 0, 0, 0.3769], ["Cr", "6c", 0, 0, 0.249], ["W", "3a", 0, 0, 0], ["Mo", "3b", 0, 0, 0.5], ["O", "18h", 0.1612, 0.8388, 0.9604], ["O", "18h", 0.1658, 0.8342, 0.2103]], "relaxed_in": "r²SCAN+U (U = 1 eV on Cr, 3 eV on W and 2.7 eV on Mo)", "starting_structure": "a calculated one from the Materials Project"}, "values": {"magnetic_order": "antiferromagnetic", "kind_of_order_is_decided_in_this_method": true, "net_moment_μB_per_formula_unit": 0.0, "site_moments_μB": {"Cr": [2.34, -2.34], "Mo": [1.08, -1.08]}, "with_spin_orbit": {"sizes_of_spin_moments_μB": {"Cr": 2.34, "Mo": 1.07}}, "without_it_on_the_same_k_points": {"sizes_of_spin_moments_μB": {"Cr": 2.34, "Mo": 1.08}}, "list_of_orders": [{"order": "the ground state's order (spins opposed in all of the Cr–Mo pairs at 4.02 Å and all of the Cr–Cr pairs at 5.74 Å)", "energy_meV_per_magnetic_atom": -106}, {"order": "Cr opposed to Mo (spins opposed in all of the Cr–Mo pairs at 4.02 Å and none of the Cr–Cr pairs at 5.74 Å)", "energy_meV_per_magnetic_atom": -104}, {"order": "spins opposed in 2/3 of the Cr–Mo pairs at 4.02 Å and 2/3 of the Cr–Cr pairs at 5.74 Å", "energy_meV_per_magnetic_atom": -82}, {"order": "parallel spins", "energy_meV_per_magnetic_atom": 0}]}, "ground_state": {"method": "r²SCAN+U", "program": "dft", "energy_above_hull_meV_per_atom": 23}, "notes_on_the_results": {"notes": ["By their coarse meshes of k-points, the list's energies can be several meV off.", "Spins are opposed in all of the Cr–Mo pairs at 4.00 Å and in none of the Cr–Cr pairs at 5.65 Å. The spins form alternating (001) layers, 2.3 to 4.7 Å apart. The pairs that O bridges at over 140° are Cr–O–Mo at 4.00 Å (177°), all opposed.", "This is the lowest state found from 11 collinear starts. The list's distances and energies, per Cr or Mo atom, are from rougher runs with fewer k-points, on the structure relaxed from parallel spins. With the two compared states relaxed and with the full k-points, this state lies 109 meV per Cr or Mo atom below parallel spins. The list leaves out further states, from −82 up.", "The electrons with a U may settle in several states, and this is the lowest that a search found in this cell."]}}